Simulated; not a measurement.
{"formula": "Sr2PdIn8", "space_group": "P4/mmm", "property": "orbital make-up of the electronic states", "method": {"name": "r²SCAN, with Löwdin's projections of the states", "program": "our DFT code", "known_error": "In our tests on 61 crystals, our DFT code and VASP agreed within 0.05 eV on a centre and 1 point on a share nine times in ten, but another choice of orbitals often changes a share by 10 to 60% of itself, and typically moves a centre by 0.1 eV, or by 0.3 for an early metal's d and 0.7 for a metal's p."}, "notes": ["Our DFT code projects the states on free atoms' orbitals, made orthogonal by Löwdin's method, and our own script averages over energy, so counts and shares are approximate.", "A shell's centre is the mean energy of the middle 80% of its filled states, over all its element's atoms, and its marks are the means around their 10% and 90% points. Its count includes its share of the bonds, so a formally empty shell has one too.", "Energies are from the Fermi level, and states are counted down to −12 eV, or −17 for In 5s and In 5p. A shell may have gaps between its marks, so its centre is a mean and needn't be a level. Weight in a distant band can pull a mark far out, and the centre too.", "Densities of states are of both spins, and are converged to about 5%, except beside narrow peaks and in dips. Those at the Fermi level are averaged over about 0.1 eV, so beside a steep edge they take in its tail.", "The rest of the states lies in shells that aren't named, such as most elements' outer s, or in no orbital, as between the atoms. Most metals' empty p shells aren't projected on, so their neighbours' counts and shares take in part of that weight.", "The empty d shell of Sr is projected on for the shares, and not for the counts.", "The d shell of Sr is wide enough to take in part of the neighbours' states, so its weight at the Fermi level can be too high.", "These states are calculated without spin–orbit coupling, which would split In 5p."], "values": {"filled_shells": {"Pd 4d": {"electrons_per_atom": 9.3, "centre_eV": -3.47, "lower_mark_eV": -4.7, "upper_mark_eV": -2.2}, "In 5s": {"electrons_per_atom": 1.3, "centre_eV": -5.18, "lower_mark_eV": -7.8, "upper_mark_eV": -1.7}, "In 5p": {"electrons_per_atom": 2.0, "centre_eV": -2.65, "lower_mark_eV": -6.6, "upper_mark_eV": -0.5}}, "states_at_the_fermi_level_per_eV_per_atom": 0.4, "mean_states_per_eV_per_atom_in_ranges_from_the_fermi_level": {"−1.5 to 0 eV": 0.47, "−0.3 to 0 eV": 0.41, "0 to 0.3 eV": 0.41, "0 to 1.5 eV": 0.43}, "shares_at_the_fermi_level_percent": {"In 5p": 59, "Sr 4d": 20, "In 5s": 14, "Pd 4d": 4, "the rest": 3}, "states_at_the_fermi_level_per_eV_per_atom_of_its_element": {"Sr 4d": 0.43, "Pd 4d": 0.16, "In 5s": 0.078, "In 5p": 0.32}}, "structure": {"cell": {"a": 4.789, "c": 12.494}, "sites": [["Sr", "2g", 0, 0, 0.3064], ["Pd", "1a", 0, 0, 0], ["In", "2e", 0, 0.5, 0.5], ["In", "2h", 0.5, 0.5, 0.2983], ["In", "4i", 0, 0.5, 0.1196]], "relaxed_in": "r²SCAN", "starting_structure": "a calculated one from the Alexandria database"}, "ground_state": {"method": "r²SCAN", "program": "our DFT code", "energy_above_hull_meV_per_atom": 62, "magnetic_order": "none"}, "notes_on_the_results": {"notes": ["Within 1.5 eV of the Fermi level the density of states, per eV and atom and averaged over about 0.1 eV, is highest (0.54) at −1.15 eV. Within 1.5 eV of the Fermi level it is lowest (0.31) at +1.45 eV."]}, "run_times": {"this_property": ["Our DFT code, r²SCAN single point with density of states, 2 runs (11 atoms, 192 k-points, 1,176-point k-mesh for the density of states): 22 to 23 s each on 16 vCPUs (AMD EPYC).", "Of these, the runs added for the analysis of the shells (methods run: r²SCAN) used 6.1 vCPU-minutes.", "Of these, the runs added for the analysis of the Fermi level (methods run: r²SCAN) used 5.9 vCPU-minutes.", "A calculation may also rest on runs that weren't added for it."]}}